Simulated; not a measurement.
{"formula": "Al2GeTe4", "space_group": "I-4", "property": "spin–orbit splittings at the band edges", "method": {"name": "r²SCAN with spin–orbit coupling", "program": "dft", "known_error": "In our tests on 11 semiconductors with no atom heavier than tellurium, r²SCAN's split-off energies were typically 5% under the measured ones (in Carrier and Wei, arXiv:cond-mat/0403409), while its gaps are usually too narrow, and its spin splittings have had only one test against measurement (Sakano et al., arXiv:1205.3005)."}, "notes": ["The bands, and so the gap, were made self-consistent with spin–orbit coupling, with no atom moved.", "Coordinates of k are in the reciprocal axes of the conventional cell.", "The remaining notes are on the crystal's structure and ground state.", "Without spin–orbit coupling, a narrow gap in r²SCAN+rVV10 of a compound of Sb, Te, Hg or Tl can be too wide as well as too narrow."], "values": {"r²SCAN_gap_without_the_coupling_eV": 0.62, "r²SCAN_gap_with_the_coupling_eV": 0.62, "valence_top_at": "near k = (0.01, 0.49, 0.44)", "conduction_bottom_at": "zone-boundary point k = (0, 0, 1)", "valence_spin_splitting_meV": 11, "valence_spin_splitting_coefficient_α_eV_Å": 0.28, "conduction_spin_splitting_meV": 0, "conduction_spin_splitting_coefficient_α_eV_Å": 0.15}, "structure": {"cell": {"a": 6.385, "c": 11.414}, "sites": [["Al", "2a", 0, 0, 0], ["Al", "2c", 0, 0.5, 0.25], ["Ge", "2b", 0, 0, 0.5], ["Te", "8g", 0.2257, 0.2365, 0.8604]], "relaxed_in": "r²SCAN+rVV10", "starting_structure": "a calculated one from the Open Quantum Materials Database"}, "ground_state": {"method": "r²SCAN+rVV10", "program": "dft", "energy_above_hull_meV_per_atom": 98, "magnetic_order": "none"}, "notes_on_the_results": {"notes": ["Without the coupling, neither edge is a threefold level that lies clear of the other bands, so no split-off energy is given.", "Spins at the valence edge: the band's two branches lie 11 meV apart. The edge lies 0.034 Å⁻¹ from the zone-boundary point k = (0.5, 0, 0.5), where time reversal makes them meet, and 2.5 meV higher than the band there. Near that point they part by 2αk, with a linear coefficient α of 0.28 eV Å roughly along [1 1 0], 0.21 roughly along [2 −3 −2], and 0.06 at right angles to both. The edge's offset is partly in a direction with less splitting, and parts the levels only as 0.020 Å⁻¹ would at the largest α. The spins point towards the point or away from it, in a radial pattern, one way where k lies roughly along [1 0 0] and the other way where it lies across that. Their component along any one axis makes up at most 62% of their squared length, with each direction of k weighted by its splitting squared. The points that are equivalent to it, or nearly, have other axes, and over them all the share is 46%. Rashba's pattern makes up 11% of the spins' squared length, with the same weights.", "Spins at the conduction edge: the band's two branches lie within 1 meV of each other. Near the zone-boundary point k = (0, 0, 1) they part by 2αk, with a linear coefficient α of 0.15 eV Å across [0 0 1] and next to nothing along it. The spins turn the opposite way to k as k goes round the point, in Dresselhaus's pattern. Their component along any one axis makes up at most 50% of their squared length, with each direction of k weighted by its splitting squared. Rashba's pattern makes up 0% of the spins' squared length, with the same weights."]}, "run_times": {"this_property": ["r²SCAN single point, 2 runs (7 atoms): 6 s (36 k-points) and 12 s (200 k-points) on 4 vCPUs (AMD EPYC).", "r²SCAN single point with band energies, 2 runs (7 atoms, 5×5×5 k-mesh): 13 s (bands at 88 k-points) and 14 s (bands at 30 k-points) on 4 vCPUs (AMD EPYC).", "r²SCAN+SOC single point with band energies (7 atoms, 75 k-points, with a search for the band edges over many further k-points): 21 s on 16 vCPUs (AMD EPYC).", "Together these used 8.6 vCPU-minutes."]}}